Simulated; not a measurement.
{"formula": "Mg2SiO4", "space_group": "Fd-3m", "property": "point defect", "of": {"defect": "Si vacancy"}, "method": {"name": "r²SCAN supercell at one k-point, searched from several starting structures in PBEsol, corrected for its size, and set against HSE06's band edges", "program": "VASP 6.6.1, with our DFT code for the band edges and the permittivity, and pydefect 0.10.1 for the correction", "known_error": "This sort of defect wasn't checked systematically, but donors' levels deeper than 0.1 eV were 0.4 eV from measured ones on average, and anion vacancies' 0.6 eV; formation energies were 0.5 eV off for Schottky and Frenkel pairs, nearly all in halides, and a like calculation of neutral oxygen vacancies was 0.8 eV off."}, "notes": ["Each charge's spin was chosen at a k-point that splits degenerate levels, and in PBEsol unless another came close there, so a higher one may be the true one. Only the nearest neighbours are listed, so longer bonds may be left out.", "The remaining notes are on the crystal's structure and ground state.", "A real form can lie above another if it is made at high pressure or temperature. DFT can also misrank two forms, as r²SCAN puts rutile above anatase, and hcp Co above bcc.", "The gap in r²SCAN is typically 20 to 30% too narrow, by our tests."], "caution": "Some of these results are doubtful; see the notes after them.", "structure": {"origin_choice": 2, "cell": {"a": 8.061}, "sites": [["Mg", "16c", 0, 0, 0], ["Si", "8b", 0.375, 0.375, 0.375], ["O", "32e", 0.2558, 0.2558, 0.2558]], "relaxed_in": "r²SCAN", "starting_structure": "a calculated one from the Materials Project"}, "values": {"stable_charges": null, "transition_levels": null}, "ground_state": {"method": "r²SCAN", "program": "our DFT code", "energy_above_hull_meV_per_atom": 55, "magnetic_order": "none"}, "notes_on_the_results": {"notes": ["Charges from +4 to −4 were calculated, in a supercell of 84 atoms whose images lie 9.9 Å apart. There, at one mean-value k-point, away from Γ, VASP relaxed 70 defect structures with PBEsol, and then, with r²SCAN, the best at each charge that the defect held. A relaxation stops, often at its first step in the second functional, once it is predicted to gain under 4 meV more in the first or 8 meV in the second, and that gain is counted. One that runs out of steps may have up to 50 meV left. The size correction (after Kumagai and Oba) uses a static permittivity of 7.5.", "The band edges are HSE06's, by our DFT code, 7.0 eV apart. Aligned by the mean electrostatic potential, HSE06's valence-band top lies 0.89 eV below r²SCAN's, and its conduction-band bottom 0.13 eV above r²SCAN's, whose gap is 5.95 eV with the supercell's settings. Unless it is said below, a deep level stays put while those edges move, so its depth changes by that edge's shift.", "The defect's levels aren't settled, since at a charge of −2 a run didn't finish or didn't settle.", "The study goes on without counting those runs of the defect, so none of the numbers below is settled. As the Fermi level rises through the gap, the defect's charge goes from +3 to +2, then +1, then 0, then −3, then −4. (+3/+2) lies 0.08 eV above the valence-band top and 6.90 eV below the conduction-band bottom. (+2/+1) lies 1.89 eV above the valence-band top and 5.09 eV below the conduction-band bottom. (+1/0) lies 2.38 eV above the valence-band top and 4.60 eV below the conduction-band bottom. (0/−3) isn't settled: at a charge of −2, a state that holds its hole may be missing. The charge of 0 may not be stable at all, since the state at a charge of −2 may lie lower. (−3/−4) lies 5.07 eV above the valence-band top and 1.92 eV below the conduction-band bottom: its hole traps itself on a single O (one with 3 Mg neighbours). That comes from the closed shell's own orbital, counted from the band edge, which avoids the self-interaction that spreads such a carrier. This level moves with that edge, so HSE06's shift is no part of its depth.", "At a charge of −4, one Si atom nearby moves 1.7 Å, to lie between two empty sites, and then has 6 O at 1.87 Å. At a charge of 0, with two unpaired electrons and 86% of the atoms' spin on three O, one O atom nearby moves 1.8 Å, into the empty site, and then has 1 O at 1.38 Å. At a charge of +1, with one unpaired electron and 83% of the atoms' spin on two O, one O atom nearby moves 1.9 Å, into the empty site, and then has 2 O at 1.44 to 1.48 Å. At a charge of +2, one O atom nearby moves 1.5 Å, into the empty site, and then has 2 O at 1.40 to 1.45 Å, while one other O atom moves 1.5 Å towards the site, and 4 atoms have between them formed 3 O–O bonds of 1.40 to 1.45 Å. At a charge of +3, with one unpaired electron and 92% of the atoms' spin on four O, one O atom nearby moves 1.9 Å, into the empty site, and then has 2 O at 1.30 to 1.58 Å, while one other O atom moves 1.8 Å, and 4 atoms have between them formed 3 O–O bonds of 1.29 to 1.58 Å. At a charge of −3 the defect has the trapped hole. 85% of its orbital is on one O. The O's 3 bonds to Mg, of 1.84 Å, lengthen by 0.08 Å.", "Formation energy, not settled: 7.47 eV with the Fermi level in mid-gap (3.96 eV at the valence-band top and −4.92 eV at the conduction-band bottom), under the conditions of growth that favour the defect most, with a chemical potential, counted from the element at 0 K, of −6.89 eV for Si, in equilibrium with solid Mg₁₄Si₅O₂₄, solid MgSiO₃ from the Materials Project and solid Mg₃₂Si₁₆O₆₃(O₂). Under the conditions that favour it least, it costs 4.26 eV more. Where the energy is below zero, the defect would form until it had moved the Fermi level. These energies put the crystal 27 meV per atom above its competing phases of other formulas, which is within the functional's error, so it is taken as level with them, which narrows the chemical potentials' range or fixes them.", "At a charge of +1 the defect can capture an electron from the conduction-band bottom, which frees 4.60 eV. Its luminescence isn't settled, since its levels aren't, so these numbers are only for information. The atoms then move, by 2.8 amu^½ Å in mass-weighted distance, and give 3.02 eV to phonons, so the emission peaks at 1.58 eV. Of that relaxation, 0.44 eV is the correction for the cell's size, mostly for the ions' polarisation beyond it. The motion and its forces are only those within the cell. By the forces that set off that motion, the phonons' mean energy is 65 meV, and so the Huang–Rhys factor is 46. That makes the band 1.04 eV wide at half its height in the cold, and 1.13 eV at 300 K. The two states' parabolas cross 0.21 eV up, which is the classical barrier to capture without light. Any error in HSE06's gap passes into these energies.", "At a charge of −2 at least one starting structure didn't settle, or rearranged the whole cell, and is left out. At a charge of −2 or above, the vacancy's holes can bond the anions around it in many ways. So further starting structures brought those anions together, or moved one towards the empty site. The most promising new structures, if any, were also relaxed in r²SCAN, and count where it finds them clearly lower. A still lower one isn't ruled out. That near the valence-band top, and at so high a charge, (+3/+2) may not lie in the gap at all, given the error of the correction for the cell's size.", "These further numbers aren't settled. A state at a charge of −2 isn't counted, since this method can't put a further, loosely held hole on the same footing as the trapped first one. If it is counted, then by r²SCAN's own states, at +4, +3, +2, +1, 0, −1, −2, −3 and −4, without the trapped one, (0/−2) lies 3.47 eV above the valence-band top, and (−2/−3) lies 3.46 eV below the conduction-band bottom.", "The remaining notes are on the crystal's structure and ground state.", "The crystal lies 55 meV per atom above another structure of this formula, a measured one (COD 9014297) in space group Pnma."]}, "run_times": {"this_property": ["Our DFT code, r²SCAN single point (14 atoms, 4×4×4 k-mesh): 2 s on 4 vCPUs (AMD EPYC 9R45).", "Our DFT code, HSE06 single point with band energies (14 atoms, 4×4×4 k-mesh, bands at 1 k-point): 18 s on 16 vCPUs (AMD EPYC).", "Our DFT code, r²SCAN single point with band energies (14 atoms, 5×5×5 k-mesh, bands at 4 k-points): 6 s on 4 vCPUs (AMD EPYC).", "Our DFT code, r²SCAN DFPT Γ-point phonons, permittivity and Born charges with their ground state (14 atoms, 4×4×4 k-mesh, further k-points of its own for the field's response): 22 s on 4 vCPUs (AMD EPYC 9R45).", "pydefect, finite-size charge corrections, 77 runs: 2 to 4 s each on 4 vCPUs, summing to 3.2 min.", "Its runs, timed or not, include those on the perfect crystal, and any on an element, but not those behind its hull of competing phases."]}}